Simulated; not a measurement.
{"formula": "LuThPt2", "space_group": "Amm2", "property": "optical response and colour of a metal", "method": {"name": "r²SCAN", "program": "dft", "known_error": "In our tests on 21 metals, its reflectance near 633 nm missed the measured one by 4 percentage points in the median, but by 19 to 28 in copper, TiN and AuAl₂, and in an earlier test by 38 in VN."}, "notes": ["The spectrum is that of independent particles, without local fields or spin–orbit coupling. The free electrons' damping isn't calculated, but taken as 0.1 eV. The transitions between bands are smeared by 0.1 eV, and their lifetimes, which would smooth peaks and dips, are left out.", "A reflectance is a flat surface's at normal incidence, and the colour is that of its mirror reflection in daylight. They and ε are means over polarisations. The film is free-standing and has that mean ε, and the sunlight is AM1.5G. The sphere is far smaller than the wavelength, and a value for a range is a mean over photon energy. The dip is the lowest clear local minimum from 390 to 750 nm, and its place is only rough.", "The lowest plasmon is taken as the first energy at which ε₁ rises through zero with an ε₂ under 2, or under 5 if that zero is sharp. The strongest peak of energy loss can lie far higher. Over 8 eV ε₁ often grazes zero, so the plasmon can be many eV wide, and another zero could have counted. Its energy hasn't been tested against measurement."], "caution": "The crystal's structure or ground state is in some doubt; see the notes after the results.", "values": {"unscreened_plasma_energy_of_free_electrons_eV": 4.5, "least_unscreened_plasma_energy_over_polarisations_eV": 3.69, "polarisation_of_plasmon_and_onset": "along a", "lowest_plasmon_eV": 13.65, "interband_onset_eV": null, "reflectance_percent": {"450 nm": 43, "550 nm": 39, "633 nm": 47, "650 nm": 50}, "permittivity_at_633_nm": {"ε1": -1.6, "ε2": 11}, "dip_in_reflectance": {"wavelength_nm": 560, "reflectance_percent": 38}, "interband_ε2": {"0.5 eV": 78, "0.75 eV": 45, "1 eV": 28, "1.25 eV": 23, "1.5 eV": 17, "2 eV": 10, "3 eV": 14, "5 eV": 9.5}, "plasmonic_quality_−ε1/ε2_at_633_nm": 0.15, "colour_CIELAB": {"L*": 70, "a*": 5, "b*": -3, "C*": 6}, "sunlight_absorbed_by_an_opaque_piece_percent": 43, "daylight_through_a_10_nm_film_percent": 38, "width_of_hyperbolic_range_eV": 0.0, "absorption_of_a_small_sphere_in_water_um2_per_um3": {"400 to 700 nm": 17, "700 to 1350 nm": 6.6}, "mean_interband_ε2_from_800_to_2500_nm": 35}, "structure": {"cell": {"a": 4.455, "b": 3.814, "c": 10.677}, "sites": [["Lu", "2a", 0, 0, 0], ["Th", "2b", 0.5, 0, 0.2758], ["Pt", "2a", 0, 0, 0.7293], ["Pt", "2b", 0.5, 0, 0.5462]], "relaxed_in": "r²SCAN", "starting_structure": "a guess, made by putting other elements into another crystal's structure, and relaxing or resizing it with learned potentials"}, "ground_state": {"method": "r²SCAN", "program": "dft", "energy_above_hull_meV_per_atom": 10, "magnetic_order": "none"}, "notes_on_the_results": {"notes": ["The free electrons' plasma energy is 4.50 eV (5.1 along a, 4.6 along b and 3.7 along c). The plasmon is given for light polarised along a, where the crystal conducts best. That polarisation's ε₁ first rises through zero at 2.01 eV, but with an ε₂ of 7.9 that is too damped to count as a plasmon. The lowest zero that is sharp, or has little loss, is the plasmon at 13.65 eV.", "Up to 8 eV, the mean ε₂ of the transitions between bands has a local peak of 14 at 2.9 eV. For light polarised along a, the ε₂ of the transitions between bands is already over 1 at 0.3 eV, the lowest energy that is looked at, so no onset is given. A clear window, in which it stays under 1 just above the plasmon, is looked for only where the plasmon lies under 5 eV.", "At 633 nm, by axis, ε is −1.1 + 8.1i along a, −4.3 + 11i along b and 0.59 + 13i along c. Depending on the polarisation, it reflects 42% along a, 54% along b and 46% along c, a contrast of 12 points.", "Between 0.5 and 5 eV, a small sphere of it in water absorbs with its most prominent peak at 2.03 eV, where its cross-section for each volume is 20 μm² per μm³ and ε is 0.37 + 7.8i for the polarisation that absorbs most. By 5 eV that cross-section has risen further, to 46. The sphere's plasmon needs ε₁ near −3.5 and a small ε₂.", "From 5.14 eV to 5.78 eV, ε₁ is negative for one polarisation and positive for another, and that is the widest of several such stretches. But to count as hyperbolic it has to be larger in size than ε₂ in both, and no such range is 0.05 eV wide. Within that stretch it comes nearest at 5.43 eV, where ε is −1.9 + 11i along a, 1.9 + 10i along b and −0.62 + 9.1i along c.", "The remaining notes are on the crystal's structure and ground state.", "The crystal lies 10 meV per atom above another structure of this formula, one from our own calculations in space group Pnma."]}, "run_times": {"this_property": ["r²SCAN single point with independent-particle optics (4 atoms, 672 k-points, 336-point k-mesh for the optics, 92 bands, k·p interpolation between the k-points): 43 s on 4 vCPUs (AMD EPYC)."]}}